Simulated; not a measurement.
{"formula": "Li2ZrN2", "space_group": "P-3m1", "property": "band gap under pressure", "method": {"name": "r²SCAN, from cells of slightly less and more volume with the shape and atoms relaxed, at 0 K", "program": "dft", "known_error": "In our tests of r²SCAN on nine mostly stiff crystals without moments, the gap's dE/d ln V was on average 1.0 eV from the measured one and its dE/dP 7 meV per GPa, though a soft crystal's error per GPa can be many times that."}, "notes": ["The remaining notes are on the crystal's structure and ground state.", "The gap in r²SCAN is typically 20 to 30% too narrow, by our tests."], "caution": "Some of these results are doubtful; see the notes after them.", "structure": {"cell": {"a": 3.279, "c": 5.428}, "sites": [["Li", "2d", "1/3", "2/3", 0.3842], ["Zr", "1a", 0, 0, 0], ["N", "2d", "1/3", "2/3", 0.777]], "relaxed_in": "r²SCAN", "starting_structure": "a calculated one from the Materials Project"}, "values": {"gap_slope_with_pressure_meV_per_GPa": 2.7, "gap_slope_with_log_volume_eV": -0.37, "least_direct_gap_slope_with_log_volume_eV": 0.14, "hydrostatic_bulk_modulus_GPa": 138}, "ground_state": {"method": "r²SCAN", "program": "dft", "energy_above_hull_meV_per_atom": 0, "band_gap_eV": 2.12, "magnetic_order": "none"}, "notes_on_the_results": {"notes": ["With 2% less and more volume (steps of 0.02 in ln V), and the shape and atoms relaxed, the pressure changes by +2.91 and −2.61 GPa, which is a bulk modulus of 138 GPa. Each 1% of volume changes a by 0.24% and c by 0.52%.", "The r²SCAN gap changes by +9 meV when squeezed and by −6 meV when stretched, so dE/d ln V is −0.37 eV and dE/dP is 2.7 meV per GPa.", "The least direct gap changes by −2 meV when squeezed and by +4 meV when stretched, so its dE/d ln V is 0.14 eV and its dE/dP is −1.0 meV per GPa.", "A slope of under 1 eV in the volume is within the method's error, so even its sign is unsure."]}, "run_times": {"this_property": ["r²SCAN relaxation in a fixed cell, 5 runs (5 atoms, 847 k-points): from 7 s (1 step) to 10 s (4 steps) on 4 vCPUs (AMD EPYC), summing to 43 s.", "r²SCAN single point with band energies, 3 runs (5 atoms, 240 k-points, bands at 71 k-points): 5 s each on 4 vCPUs (AMD EPYC), summing to 15 s.", "Together these used 3.9 vCPU-minutes."]}}